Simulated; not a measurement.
{"film": "amorphous Al₂SiO₅", "guest": "Pd", "method": "Plane-wave PAW DFT in our DFT code, at Γ, in fixed periodic cells with one added atom of the guest. Many starts were proposed by a learned potential, and r²SCAN found every structure here, with a cutoff of 330 eV, coarse grids and a held total spin. Energies are single points at those structures, with a free spin and the program's search for lower electronic states, in r²SCAN, r²SCAN+rVV10 and PBEsol at 570 eV, and in HSE06 and DD-PBE0 at 510 eV. (The cutoffs are smooth, and the program's warnings quote their upper ends, 10% higher.) Another method may prefer another site, spin or path than r²SCAN's. DD-PBE0 is PBE0 with 1/ε∞ of exact exchange, here 0.39. A full shell with a wide gap was tested for a magnetic state only in r²SCAN. There is no spin–orbit coupling, and no thermal or zero-point term. A cell's highest filled and lowest empty Kohn–Sham levels are given where they lie at the guest, shifted for its images, which can put them outside the gap.", "cells": "The film is modelled by 6 periodic cells, with no surface, which were chosen from 8 for a low energy, a wide gap and few dangling bonds. First the learned potential PET-MAD-S 1.6 quenched them from the melt at a median rate of about 70 K/ps, with springs to keep hot anions from pairing. r²SCAN, in an earlier build of our DFT code, then aged each by keeping whichever of over 100 local disturbances lowered it, and r²SCAN+rVV10 relaxed it to zero stress. This record uses 2 of them.", "check_against_measurements": "We found no measured energy of solution or charge level to check these against. Ten ions' bonds in silica, two silicate glasses and As₂Se₃ were a mean of 3.7% from those in X-ray absorption, and mostly too long, which missed our mark of 3%. The measured ions have compensating charges nearby, which these lack, and six are in a glass of another composition.", "known_errors": "Cells scatter by a median 0.14 eV, and in 10 trials another seed's first search moved the stablest energy by a mean of 0.15 eV (each about 6% of a typical one), and at worst by 0.65 eV. In cells four times as large, 9 energies at charge +1 moved by a mean of 0.02 eV (about 1%), 16 at +2 by 0.10 eV (2%), and 10 at higher charges by 0.25 eV (5%), and at worst by 0.53 eV. About a tenth of charged sites have a potential that is centred away from the guest, and can be further off. VASP's r²SCAN, at the same structures, differed from 21 energies of solution by a mean of 0.04 eV (1.5%). A search twice as hard found a site over 0.1 eV lower for 16 of 81 charges, and ended that much higher for 3. Real films have rarer and deeper sites, and other defects, than a few small cells do, and their density may differ.", "film_alone": {"atoms_in_a_cell": {"Al": 28, "O": 70, "Si": 14}, "density_g_per_cm3": 2.85, "r²SCAN_permittivity_at_Γ_as_a_median_of_three_cells": {"static": 6.53, "optical": 2.55}, "gap_at_Γ_eV": {"r²SCAN": 4.64, "r²SCAN+rVV10": 4.55, "PBEsol": 3.92, "HSE06": 5.75, "DD-PBE0": 7.94}}, "definitions": "An energy of solution is that of moving one atom from its own crystal (fcc Pd, relaxed in each semilocal method on a dense mesh), or from the vacuum, to the lowest site found in a cell. Any electrons go to or from the middle of that method's gap. A real contact sets another Fermi level, and each eV higher adds the charge × 1 eV, so a negative energy needn't mean that the metal dissolves. A charge is the whole cell's, and needn't be the guest's oxidation state. Its images are corrected by Kumagai and Oba's scheme. Charges from −1 to +2 were tried. A learned potential relaxed over 100 starts in a cell, in its voids and its bonds, and at each charge r²SCAN relaxed the lowest few and some others. In cell 1 r²SCAN also started from low sites found there for W, Ti and Mo. In cell 2 r²SCAN also started from low sites found there for Mg, Ga and W. The guest replaces no atom, so a slow reaction with the film could end lower. A charge has values only if r²SCAN leaves no loose electron, hole or spin in the film in at least half of the cells, though the film's own bonds may take up or give a pair of electrons. A level under 0 or over the gap lies in a band. Two of the film's atoms count as bonded up to 0.33 Å over their covalent radii's sum, unless both are Si, Ge, B or P and they share two or more N, O or C neighbours. A bond is listed as broken or made only if their distance also changes by over 0.5 Å, and a metal's contacts with metals, Si or Ge aren't listed.", "stablest_charge_at_mid-gap": {"r²SCAN": "0", "r²SCAN+rVV10": "0", "PBEsol": "0", "HSE06": "+1", "DD-PBE0": "+1"}, "its_mean_energy_of_solution_eV": {"from_its_crystal": {"r²SCAN": 1.83, "r²SCAN+rVV10": 1.77, "PBEsol": 1.88}, "from_the_free_atom": {"r²SCAN": -2.27, "r²SCAN+rVV10": -2.67, "PBEsol": -2.57, "HSE06": -1.56, "DD-PBE0": -1.83}}, "references'_moments_μB": {"an_atom_of_its_crystal": {"r²SCAN": 0.4, "r²SCAN+rVV10": 0.4, "PBEsol": 0.2}}, "mean_charge_levels_over_the_valence_edge_eV": {"r²SCAN": {"+2/+1": 1.03, "+1/0": 2.17, "0/−1": 4.09}, "r²SCAN+rVV10": {"+2/+1": 1.05, "+1/0": 2.17, "0/−1": 4.07}, "PBEsol": {"+2/+1": 1.03, "+1/0": 1.56, "0/−1": 3.68}, "HSE06": {"+2/+1": 1.77, "+1/0": 3.08, "0/−1": 5.07}, "DD-PBE0": {"+2/+1": 2.95, "+1/0": 4.58, "0/−1": 6.53}}, "methods_agree_on": {"the_stablest_charge": false, "the_sign_from_its_crystal": true, "the_sign_from_the_free_atom": true}, "by_charge": {"−1": {"mean_from_its_crystal_eV": {"r²SCAN": 3.6, "r²SCAN+rVV10": 3.56, "PBEsol": 3.59}, "mean_from_the_free_atom_eV": {"r²SCAN": -0.5, "r²SCAN+rVV10": -0.88, "PBEsol": -0.85, "HSE06": 0.83, "DD-PBE0": 1.35}, "r²SCAN_lowest_sites": {"cell 1": {"from_its_crystal_eV": 3.79, "charge_correction_in_that_eV": 0.25, "film's_bonds_changed": {"made": {"Al–O": 1}}, "neighbours_Å": "Si 2.43, Al 2.56, O 2.62, Si 2.66, Al 2.87", "guest's_Bader_charge_e": -0.54, "cell's_moment_μB": 1.0, "guest's_Hirshfeld_moment_μB": 0.25, "highest_filled_level": {"over_the_film's_valence_edge_eV": 2.68, "share_on_the_guest": 0.34}, "lowest_empty_level": {"over_the_film's_valence_edge_eV": 3.53, "share_on_the_guest": 0.33}, "atoms_within_3.6_Å_of_the_guest_xyz": "Si -2.01 1.25 -0.56; Al -1.55 0.12 2.03; O -0.17 1.29 2.28; O 1.82 -1.70 -0.94; Si -0.80 -0.97 -2.35; O -2.10 -0.19 -1.62; O 0.68 -2.32 1.39; O 0.29 0.06 -2.83; Al 0.35 -2.84 -0.22; O -1.16 2.67 -0.45; O -2.76 1.06 0.92; O -0.42 -2.54 -1.84; Al 0.95 2.58 1.87; Si 3.18 -0.77 -1.01; O -0.29 -0.90 3.32; O 2.33 2.41 0.87"}, "cell 2": {"from_its_crystal_eV": 3.41, "charge_correction_in_that_eV": 0.26, "film's_bonds_changed": {"broken": {"Al–O": 1}}, "neighbours_Å": "O 2.25, Al 2.48, Al 2.63, Al 2.64, Al 3.18", "guest's_Bader_charge_e": -0.71, "cell's_moment_μB": 1.0, "guest's_Hirshfeld_moment_μB": 0.4, "highest_filled_level": {"over_the_film's_valence_edge_eV": 3.41, "share_on_the_guest": 0.4}, "lowest_empty_level": {"over_the_film's_valence_edge_eV": 4.37, "share_on_the_guest": 0.38}, "atoms_within_3.6_Å_of_the_guest_xyz": "O -1.46 -1.70 0.10; Al -2.44 -0.25 0.42; Al -0.15 1.51 2.15; Al -0.20 2.55 -0.64; O 1.52 0.98 2.11; O 1.53 2.52 -0.44; Al 1.26 -2.40 1.67; O -0.70 2.91 1.10; O 0.28 0.09 -3.17; O 2.66 -1.28 1.23; O -2.81 1.47 0.56; O 0.84 -2.24 -2.16; O -0.80 2.33 -2.28; O 0.78 -3.27 0.30; O -1.51 0.64 3.01; O 2.68 -0.48 -2.10; Si 1.45 -1.02 -2.99; O 0.00 -2.18 2.76; Si -1.05 1.04 -3.21; Si 2.79 0.04 2.25"}}}, "0": {"mean_from_its_crystal_eV": {"r²SCAN": 1.83, "r²SCAN+rVV10": 1.77, "PBEsol": 1.88}, "mean_from_the_free_atom_eV": {"r²SCAN": -2.27, "r²SCAN+rVV10": -2.67, "PBEsol": -2.57, "HSE06": -1.36, "DD-PBE0": -1.22}, "r²SCAN_lowest_sites": {"cell 1": {"from_its_crystal_eV": 2.04, "film's_bonds_changed": "none", "neighbours_Å": "O 2.03, O 2.08, Al 2.69", "guest's_Bader_charge_e": -0.06, "cell's_moment_μB": 0, "highest_filled_level": {"over_the_film's_valence_edge_eV": 1.79, "share_on_the_guest": 0.78}, "atoms_within_3.6_Å_of_the_guest_xyz": "O 0.24 -0.60 -1.92; O 0.14 0.33 2.05; Al 1.34 -1.82 -1.33; Al -2.57 -0.27 0.77; O -2.20 1.39 1.11; O -1.86 -1.38 2.05; Si -0.75 -0.64 3.04; O 2.22 1.77 1.52; Si 1.13 1.52 2.66; O 2.37 2.02 -1.04; Si -0.58 -0.30 -3.27; O 2.37 -2.44 0.07; O -3.19 -0.94 -0.75; O -1.88 0.56 -2.87; O 0.38 -3.31 -1.14; O 0.13 -3.13 1.70"}, "cell 2": {"from_its_crystal_eV": 1.62, "film's_bonds_changed": "none", "neighbours_Å": "O 2.08, O 2.18, Al 2.65", "guest's_Bader_charge_e": -0.14, "cell's_moment_μB": 0, "highest_filled_level": {"over_the_film's_valence_edge_eV": 1.7, "share_on_the_guest": 0.79}, "atoms_within_3.6_Å_of_the_guest_xyz": "O -1.59 -1.20 -0.59; O 1.26 1.15 1.35; Al -0.31 1.86 1.80; Al 1.05 -2.12 1.21; Al -2.70 0.03 -0.04; O 2.55 -1.07 0.74; O 0.26 -3.00 -0.09; Si 2.60 0.30 1.69; O -0.17 -2.03 2.38; O -1.66 0.95 2.58; Al -0.20 3.04 -1.15; O 1.47 2.78 -0.88; O -0.75 3.15 0.59; O -2.83 1.75 0.07; O 1.01 -2.09 -2.51; Al -1.82 -2.94 -0.54; O -0.01 0.12 -3.59; O 2.48 -0.07 -2.60"}}}, "+1": {"mean_from_its_crystal_eV": {"r²SCAN": 1.98, "r²SCAN+rVV10": 1.87, "PBEsol": 2.28}, "mean_from_the_free_atom_eV": {"r²SCAN": -2.12, "r²SCAN+rVV10": -2.57, "PBEsol": -2.16, "HSE06": -1.56, "DD-PBE0": -1.83}, "r²SCAN_lowest_sites": {"cell 1": {"from_its_crystal_eV": 1.92, "charge_correction_in_that_eV": 0.13, "film's_bonds_changed": {"broken": {"Al–O": 2, "Si–O": 1}, "made": {"Al–O": 2, "Si–O": 1}}, "neighbours_Å": "O 2.22, O 2.22, O 2.34", "guest's_Bader_charge_e": 0.61, "cell's_moment_μB": 1.0, "guest's_Hirshfeld_moment_μB": 0.8, "highest_filled_level": {"over_the_film's_valence_edge_eV": 1.31, "share_on_the_guest": 0.82}, "lowest_empty_level": {"over_the_film's_valence_edge_eV": 2.86, "share_on_the_guest": 0.77}, "atoms_within_3.6_Å_of_the_guest_xyz": "O -0.35 1.90 1.09; O 1.92 -0.29 1.07; O 0.78 -2.10 -0.67; O 0.28 2.30 -1.50; O 0.37 -1.91 2.17; O -2.97 -0.03 -0.23; Al 1.96 -2.17 0.91; Al 0.69 2.98 0.07; Al -0.92 -2.84 -0.94; O -1.75 0.68 -2.58; Si -1.22 -2.18 2.01; O -2.21 -0.87 2.20; Si -0.43 1.67 -2.78; O -1.84 -1.80 -2.07; Si -0.29 1.89 2.74; O -1.59 -2.89 0.63; O 0.49 0.34 -3.31; O 2.40 2.44 0.41; Al 1.65 -0.55 3.00; O 0.48 0.69 3.37; Al 3.08 1.05 1.29; Al -0.97 -0.84 -3.33"}, "cell 2": {"from_its_crystal_eV": 2.03, "charge_correction_in_that_eV": 0.25, "film's_bonds_changed": "none", "neighbours_Å": "O 2.26, O 2.30, O 2.38, O 2.55", "guest's_Bader_charge_e": 0.59, "cell's_moment_μB": 1.0, "guest's_Hirshfeld_moment_μB": 0.81, "highest_filled_level": {"over_the_film's_valence_edge_eV": 0.15, "share_on_the_guest": 0.81}, "lowest_empty_level": {"over_the_film's_valence_edge_eV": 2.02, "share_on_the_guest": 0.77}, "atoms_within_3.6_Å_of_the_guest_xyz": "O -1.70 -1.43 0.41; O 0.83 0.62 2.06; O 1.07 2.11 -0.28; O -0.19 -0.13 -2.54; Al -0.58 2.70 -0.42; O 2.30 -0.52 -1.79; O 0.74 -2.43 -1.68; Si 1.09 -1.17 -2.60; Al -0.55 1.57 2.60; O 2.22 -1.50 1.52; Al -3.00 -0.31 0.75; O -1.26 2.17 -1.90; O -0.97 2.81 1.36; Si -1.48 0.87 -2.81; Si 2.25 -0.10 2.46; O -0.01 -3.34 0.73; Al 0.84 -2.61 2.06; O -3.06 1.41 0.80"}}}, "+2": {"mean_from_its_crystal_eV": {"r²SCAN": 3.26, "r²SCAN+rVV10": 3.1, "PBEsol": 3.21}, "mean_from_the_free_atom_eV": {"r²SCAN": -0.83, "r²SCAN+rVV10": -1.34, "PBEsol": -1.23, "HSE06": -0.46, "DD-PBE0": -0.81}, "r²SCAN_lowest_sites": {"cell 1": {"from_its_crystal_eV": 3.0, "charge_correction_in_that_eV": 0.46, "film's_bonds_changed": {"broken": {"Al–O": 7, "Si–O": 1}, "made": {"Al–O": 3, "Si–O": 1}}, "neighbours_Å": "O 2.03, O 2.07, O 2.17, O 2.20", "guest's_Bader_charge_e": 0.94, "cell's_moment_μB": 0, "highest_filled_level": {"over_the_film's_valence_edge_eV": -0.31, "share_on_the_guest": 0.68}, "lowest_empty_level": {"over_the_film's_valence_edge_eV": 1.46, "share_on_the_guest": 0.59}, "atoms_within_3.6_Å_of_the_guest_xyz": "O 1.57 -0.36 1.23; O -0.39 1.73 1.06; O -1.37 0.64 -1.56; O 0.46 -2.09 -0.50; O 0.71 2.34 -1.41; Si -0.33 1.63 -2.40; Al 1.64 -2.28 1.11; O 0.04 -1.97 2.33; Al 0.61 3.01 0.22; Al -1.24 -2.93 -0.75; O 0.19 0.26 -3.25; Si -0.53 1.73 2.74; Al 2.79 0.97 1.53; O -2.17 -1.85 -1.81; O 2.23 2.45 0.77; Al -1.55 -0.65 -3.07; O -3.50 -0.05 0.04; Si -1.56 -2.24 2.20; Al 1.41 -2.57 -1.93; O 0.25 0.61 3.50; O -1.92 -2.92 0.81; Al 1.32 -0.70 3.27"}, "cell 2": {"from_its_crystal_eV": 3.53, "charge_correction_in_that_eV": 0.92, "film's_bonds_changed": {"broken": {"Al–O": 4, "Si–O": 1}, "made": {"Al–O": 2, "Si–O": 1}}, "neighbours_Å": "O 1.99, O 2.05, O 2.15, O 2.15", "guest's_Bader_charge_e": 1.01, "cell's_moment_μB": 0, "lowest_empty_level": {"over_the_film's_valence_edge_eV": 0.7, "share_on_the_guest": 0.6}, "atoms_within_3.6_Å_of_the_guest_xyz": "O -0.64 1.87 -0.20; O 1.02 -0.04 -1.77; O 0.83 -1.97 0.22; O -1.10 0.55 1.76; O -1.06 -1.57 -1.90; Si -1.06 2.17 1.38; Al 2.37 -1.31 0.80; O 2.91 0.20 0.09; Si 0.24 -1.17 -2.71; O -2.24 -2.09 0.54; Si -2.42 -1.90 -1.05; O 2.18 -0.91 2.50; Si -1.48 -0.34 3.11; Al -1.09 2.93 -1.55; Al 2.72 0.48 -2.21; O -0.54 -1.62 3.10; Si 0.34 -3.54 0.12; O 0.10 2.79 2.26"}}}}, "run_times": ["the guest's starting places, by geometry alone, 2 runs: 8 to 9 s each on 4 vCPUs (AMD EPYC 9755).", "relaxations with a learned potential, and not DFT, 16 runs (113 atoms): 7 to 18 s each on one shared H100.", "relaxations at each charge, in r²SCAN at the searches' cutoff, in our DFT code, 2 runs (113 atoms): 125 to 134 s each on one H100.", "relaxations at each charge, in r²SCAN at the searches' cutoff, in our DFT code, 8 runs (113 atoms): 368 to 1,082 s each on 4 vCPUs (AMD EPYC 9755).", "relaxations of the film with the guest taken out, in r²SCAN at the searches' cutoff, in our DFT code, 5 runs (112 atoms): 132 to 803 s each on 4 vCPUs (AMD EPYC 9755).", "single points in r²SCAN, then r²SCAN+rVV10, then PBEsol, with the search for lower states, in our DFT code, 10 runs (112 to 113 atoms): 40 to 366 s each on 8 vCPUs (AMD EPYC, AMD EPYC 9755).", "single points in HSE06, then DD-PBE0, with the search for lower states, in our DFT code, 2 runs (112 atoms): 13 to 15 s each on one H200.", "single points in HSE06, then DD-PBE0, with the search for lower states, in our DFT code, 8 runs (113 atoms): 25 to 41 s each on one H100.", "the free atom in r²SCAN, in our DFT code (1 atoms): 465 s on 8 vCPUs (AMD EPYC).", "the free atom in r²SCAN+rVV10, in our DFT code (1 atoms): 400 s on 8 vCPUs (AMD EPYC).", "the free atom in PBEsol, in our DFT code (1 atoms): 123 s on 8 vCPUs (AMD EPYC).", "the free atom in HSE06, in our DFT code (1 atoms): 120 s on 8 vCPUs (AMD EPYC).", "the free atom in DD-PBE0, in our DFT code (1 atoms): 162 s on 8 vCPUs (AMD EPYC 9755).", "the guest's own crystal, relaxed in r²SCAN, in our DFT code (1 atoms): 10 s on 8 vCPUs (AMD EPYC).", "the guest's own crystal, relaxed in r²SCAN+rVV10, in our DFT code (1 atoms): 13 s on 8 vCPUs (AMD EPYC).", "the guest's own crystal, relaxed in PBEsol, in our DFT code (1 atoms): 11 s on 8 vCPUs (AMD EPYC)."]}